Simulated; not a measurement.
{"formula": "Ca3Ni2Zn2Sb4", "space_group": "P-3m1", "property": "electric field gradients and quadrupole couplings", "method": {"name": "r²SCAN", "program": "dft", "known_error": "In our tests on 74 crystals, none a known magnet or with a U, 83 quadrupole couplings lay typically 10% from the measured ones, but small ones can be far off, and in four salts with nearly degenerate d orbitals Fe's Mössbauer splittings were mostly 1.6 to 3 times too large."}, "notes": ["Spin–orbit coupling is left out, which can move the gradients at and beside Sb. In our tests it moved some heavy elements' by next to nothing, and Bi's in Bi₂Se₃ by over half.", "The gradients are those of the magnetic state, whose order, uneven filling of the orbitals or slight distortion can give a site a gradient or an asymmetry that the structure's symmetry forbids. An NQR line leaves out the hyperfine field of that order, which would split it."], "caution": "Some of these results are doubtful; see the notes after them.", "structure": {"cell": {"a": 4.338, "c": 16.095}, "sites": [["Ca", "1a", 0, 0, 0], ["Ca", "2c", 0, 0, 0.2612], ["Ni", "2d", "1/3", "2/3", 0.1327], ["Zn", "2d", "1/3", "2/3", 0.5585], ["Sb", "2d", "1/3", "2/3", 0.3863], ["Sb", "2d", "1/3", "2/3", 0.8683]], "relaxed_in": "r²SCAN", "starting_structure": "a calculated one from the Alexandria database"}, "values": {"sites": null}, "ground_state": {"method": "r²SCAN", "program": "dft", "energy_above_hull_meV_per_atom": 98, "magnetic_order": "ferromagnetic", "kind_of_order_is_decided_in_this_method": false}, "notes_on_the_results": {"notes": ["The gradients are for atoms at rest. Vzz is the tensor's principal value of largest size, in 10²¹ V/m², and η its asymmetry. C_Q is the size of eQVzz/h, for ¹²¹Sb, which has spin 5/2 and Q = −543 mb (Stone, IAEA, INDC(NDS)-0833, 2021). A site's number counts its element's sites in the structure's order. None is given as a value, since a gradient at Sb didn't settle.", "The gradient at Sb1 didn't settle, since its Vzz of about −0.05 changes by 0.06 on a coarser mesh of k-points.", "At Sb2, Vzz = −0.40 along c and η = 0, so ¹²¹Sb has C_Q = 5.20 MHz and its highest NQR line at 1.56 MHz. A coarser mesh of k-points changes it by 10%.", "By Löwdin's projections, Sb2's p orbital along the axis of Vzz holds 1.44 electrons, and the two across it 1.32 each on average. These counts move charge from anions to cations, so they compare only between sites with like neighbours, and to about 0.03 electron. In our tests an imbalance of under 0.2 electron followed the gradient poorly.", "Vzz at other sites: Ca1 −0.60, Ca2 −0.35, Ni +0.58, Zn +1.17.", "At another element's site that isn't called unsure, a coarser mesh of k-points may change the gradient by up to a quarter, or by 0.04 × 10²¹ V/m² where it is small.", "The remaining notes are on the crystal's structure and ground state.", "The magnetic order is undecided, since the lowest states are too close to rank with confidence. DFT often gives a metal weak moments that the real one lacks, so this one's may not be real."]}, "run_times": {"this_property": ["r²SCAN single point with electric field gradients, 2 runs (11 atoms, spin-polarised): 16 s (441 k-points) and 37 s (900 k-points) on 16 vCPUs (AMD EPYC).", "r²SCAN single point (11 atoms, 450 k-points, spin-polarised): 45 s on 16 vCPUs (Intel Xeon).", "Together these used 26 vCPU-minutes."]}}